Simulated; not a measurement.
{"formula": "CsLa2AgSe4", "space_group": "Cmcm", "property": "orbital make-up of the electronic states", "method": {"name": "r²SCAN+rVV10, with Löwdin's projections of the states", "program": "our DFT code", "known_error": "In our tests on 61 crystals, our DFT code and VASP agreed within 0.05 eV on a centre and 1 point on a share nine times in ten, but another choice of orbitals often changes a share by 10 to 60% of itself, and typically moves a centre by 0.1 eV, or by 0.3 for an early metal's d and 0.7 for a metal's p."}, "notes": ["Our DFT code projects the states on free atoms' orbitals, made orthogonal by Löwdin's method, and our own script averages over energy, so counts and shares are approximate.", "A shell's centre is the mean energy of the middle 80% of its filled states, over all its element's atoms, and its marks are the means around their 10% and 90% points. Its count includes its share of the bonds, so a formally empty shell has one too.", "Energies are from the valence-band top, and states are counted down to −12 eV, or −17 for Cs 5p, La 5d and Se 4p. A shell may have gaps between its marks, so its centre is a mean and needn't be a level. Weight in a distant band can pull a mark far out, and the centre too.", "The shares of the highest filled and the lowest empty state are means over any states that are degenerate with them. Those within 0.3 eV can differ, since a flatter band nearby can outweigh that state.", "The rest of the states lies in shells that aren't named, such as most elements' outer s, or in no orbital, as between the atoms. Most metals' empty p shells aren't projected on, so their neighbours' counts and shares take in part of that weight.", "The empty d shell of Cs isn't projected on, so the other atoms' shares take in part of that weight.", "The d shell of La is wide enough to take in part of the neighbours' states, so its weight in the filled states can be too high.", "The f shell of La is empty in the free atom, so its count is mixed in from other states, and its weight in the filled states depends much on the projection.", "r²SCAN puts the empty f levels of La too low, so their share of the lowest empty states can be too high.", "These states are calculated without spin–orbit coupling, which would split Cs 5p and Se 4p.", "The remaining notes are on the crystal's structure and ground state.", "r²SCAN+rVV10 puts Cu's and Ag's filled d levels too high, so such a compound's gap is typically 0.6 to 1.1 eV too narrow, and can close."], "structure": {"cell": {"a": 4.409, "b": 14.926, "c": 15.13}, "sites": [["Cs", "4c", 0, 0.1133, 0.25], ["Ag", "4c", 0, 0.8375, 0.25], ["La", "8f", 0, 0.3674, 0.0633], ["Se", "4a", 0, 0, 0], ["Se", "4c", 0, 0.4338, 0.25], ["Se", "8f", 0, 0.2612, 0.6048]], "relaxed_in": "r²SCAN+rVV10", "starting_structure": "a calculated one, made by putting other elements into a structure from the Materials Project or the Crystallography Open Database and relaxing it with the learned potential PET-OMat"}, "values": {"filled_shells": {"Cs 5p": {"electrons_per_atom": 6.0, "centre_eV": -7.73, "lower_mark_eV": -7.9, "upper_mark_eV": -7.4}, "Ag 4d": {"electrons_per_atom": 9.8, "centre_eV": -3.49, "lower_mark_eV": -4.1, "upper_mark_eV": -1.3}, "La 5d": {"electrons_per_atom": 1.8, "centre_eV": null, "lower_mark_eV": null, "upper_mark_eV": -1.1}, "La 4f": {"electrons_per_atom": 0.2, "centre_eV": -1.1, "lower_mark_eV": -3.7, "upper_mark_eV": -0.3}, "Se 4p": {"electrons_per_atom": 4.8, "centre_eV": -1.77, "lower_mark_eV": -3.6, "upper_mark_eV": -0.6}}, "shares_within_0.3_eV_of_the_valence_band_top_percent": {"Se 4p": 71, "Ag 4d": 17, "La 4f": 4, "La 5d": 3, "the rest": 4}, "shares_within_0.3_eV_of_the_conduction_band_bottom_percent": {"La 5d": 75, "La 4f": 10, "Se 4p": 8, "Ag 4d": 1, "the rest": 7}, "shares_of_the_highest_filled_state_percent": {"Se 4p": 70, "Ag 4d": 19, "La 4f": 5, "La 5d": 3, "the rest": 2}, "shares_of_the_lowest_empty_state_percent": {"La 5d": 77, "Se 4p": 8, "La 4f": 5, "Ag 4d": 1, "the rest": 9}}, "ground_state": {"method": "r²SCAN+rVV10", "program": "our DFT code", "energy_above_hull_meV_per_atom": 0, "magnetic_order": "none"}, "notes_on_the_results": {"notes": ["Part of La 5d lies far down, among the s bands, which pull its lower mark down to −10.6 eV, and can pull its centre too, which comes out at −2.81 eV, so neither is given as a value.", "The highest energy at which Cs 5p holds most of the states is −7.49 eV, and the next band begins 3.30 eV above that."]}, "run_times": {"this_property": ["Our DFT code, r²SCAN+rVV10 single point with density of states (16 atoms, 108 k-points, 676-point k-mesh for the density of states): 1.8 min on 16 vCPUs (Intel Xeon)."]}}